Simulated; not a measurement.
{"formula": "SrNi3(CO3)4", "space_group": "R32", "property": "magnetic ground state among collinear orders", "method": {"name": "r²SCAN+U (U = 2.4 eV on Ni)", "program": "dft", "known_error": "On oxides and halides with a U in our tests, it told rightly whether a magnet has a net moment or is an antiferromagnet in 158 of 184, missed measured ordered moments by 0.3 μB on average, and gave an order to 10 of 11 that really have none. Its competing phases and elements may have used one too. Put on one zero, their energies agreed within 0.13 meV per atom in nine of ten, but about one magnetic run in fifty ended in another state."}, "notes": ["The moments are spins alone, and a site's is that within a sphere whose radius is about 0.4 of its atom's shortest bond.", "A label such as O1 counts that element's sites, in the structure's order.", "In our tests on oxides of divalent Mn or Ni, the gap in r²SCAN with a U was mostly too narrow, by up to 1.8 eV."], "caution": "Some of these results are doubtful; see the notes after them.", "structure": {"cell": {"a": 9.537, "c": 7.835}, "sites": [["Sr", "3a", 0, 0, 0], ["Ni", "9d", 0.5462, 0, 0], ["C", "3b", 0, 0, 0.5], ["C", "9e", 0.4515, 0, 0.5], ["O", "9e", 0.588, 0, 0.5], ["O", "9e", 0.8648, 0, 0.5], ["O", "18f", 0.0123, 0.2118, 0.1899]], "relaxed_in": "r²SCAN+U (U = 2.4 eV on Ni)", "starting_structure": "a calculated one from the Alexandria database"}, "values": {"magnetic_order": "ferrimagnetic", "kind_of_order_is_decided_in_this_method": false, "net_moment_μB_per_formula_unit": 2.0, "magnetisation_T": 0.11, "site_moments_μB": {"Ni": [1.72, -1.72], "O1": [0.05, 0.0], "O2": [0.05, 0.0]}, "list_of_orders": [{"order": "the ground state's order (spins opposed in 2/3 of the Ni–Ni pairs at 3.28 Å and 2/3 at 4.38 Å)", "energy_meV_per_magnetic_atom": -0.4}, {"order": "spins opposed in all of the Ni–Ni pairs at 3.28 Å and all at 4.38 Å", "energy_meV_per_magnetic_atom": -0.4}, {"order": "spins opposed in all of the Ni–Ni pairs at 3.28 Å and 1/3 at 4.38 Å", "energy_meV_per_magnetic_atom": -0.2}, {"order": "parallel spins", "energy_meV_per_magnetic_atom": 0}]}, "ground_state": {"method": "r²SCAN+U", "program": "dft", "energy_above_hull_meV_per_atom": 37}, "notes_on_the_results": {"notes": ["By their coarse meshes of k-points, the list's energies can be several meV off.", "The lowest orders that were compared lie within 1 meV per magnetic atom of each other, so in this method the crystal would order only below about 10 K, if at all, unless other pairs of spins couple more strongly.", "The magnetic order is undecided, since the lowest states are too close to rank with confidence. One of them has opposed spins and no net moment, and the values are for another. Spins are opposed in 2/3 of the Ni–Ni pairs at 3.28 Å and in 2/3 at 4.38 Å.", "This is the lowest state found from nine collinear starts. The list's distances and energies, per Ni, are from rougher runs with fewer k-points, on the structure relaxed from parallel spins. With the full k-points, and relaxed only where that promised a gain, this state lies 0.4 meV per Ni below parallel spins. Relaxing this order promised next to no gain, so its structure is the one to which the parallel start relaxed. The gap depends on the order: in r²SCAN+U and on the same k-points, another state, with opposed spins and no net moment, has a gap that is 0.06 eV wider. In the rougher runs, an opposed order at 0.0 meV per Ni has a gap in r²SCAN+U that is 0.39 eV wider than parallel spins'. The list leaves out further states, from 0.0 up."]}}